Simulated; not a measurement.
{"formula": "Sc2I3", "space_group": "C2/m", "property": "electric field gradients and quadrupole couplings", "method": {"name": "r²SCAN+rVV10", "program": "dft", "known_error": "In our tests on 74 crystals, 83 quadrupole couplings of various elements lay typically 10% from the measured ones, and within 25% four times in five, though small ones can be far off."}, "notes": ["The gradients are for atoms at rest. Vzz is the tensor's principal value of largest size. A coupling is the size of eQVzz/h, for the isotope's tabulated quadrupole moment Q (Stone, IAEA, INDC(NDS)-0833, 2021). A site's number counts its element's sites in the structure's order.", "Spin–orbit coupling is left out, which can move the gradients at and beside I. In our tests it moved some heavy elements' by next to nothing, and Bi's in Bi₂Se₃ by over half."], "caution": "Some of these results are doubtful; see the notes after them.", "values": {"sites": {"Sc1": {"Vzz_1e21_V_per_m2": 2.98, "asymmetry": 0.24, "isotope": "45Sc", "quadrupole_coupling_size_MHz": 15.9, "highest_NQR_line_MHz": 3.38}, "Sc2": {"Vzz_1e21_V_per_m2": 0.91, "asymmetry": 0.9, "isotope": "45Sc", "quadrupole_coupling_size_MHz": 4.83, "highest_NQR_line_MHz": 0.944}, "I1": {"Vzz_1e21_V_per_m2": 13.0, "asymmetry": 0.47, "Vzz_axis": "at 34° to its shortest bond (to Sc)", "isotope": "127I", "quadrupole_coupling_size_MHz": 216, "highest_NQR_line_MHz": 62.2}, "I2": {"Vzz_1e21_V_per_m2": 14.0, "asymmetry": 0.45, "Vzz_axis": "at 33° to its shortest bond (to Sc)", "isotope": "127I", "quadrupole_coupling_size_MHz": 233, "highest_NQR_line_MHz": 67.4}, "I3": {"Vzz_1e21_V_per_m2": -10.6, "asymmetry": 0.21, "Vzz_axis": "at 88° to its shortest bond (to Sc)", "isotope": "127I", "quadrupole_coupling_size_MHz": 176, "highest_NQR_line_MHz": 52.2}}}, "structure": {"cell": {"a": 18.263, "b": 3.86, "c": 10.401, "beta": 110.78}, "sites": [["Sc", "4i", 0.0734, 0, 0.2361], ["Sc", "4i", 0.4253, 0, 0.0316], ["I", "4i", 0.0794, 0, 0.7497], ["I", "4i", 0.1995, 0, 0.1343], ["I", "4i", 0.3604, 0, 0.5502]], "relaxed_in": "r²SCAN+rVV10", "starting_structure": "a calculated one from the Alexandria database"}, "ground_state": {"method": "r²SCAN+rVV10", "program": "dft", "energy_above_hull_meV_per_atom": 1, "magnetic_order": "none"}, "notes_on_the_results": {"notes": ["By Löwdin's projections, I1's p orbital along the axis of Vzz holds 1.71 electrons, and the two across it 1.79 each on average; I2's p orbital along the axis of Vzz holds 1.72 electrons, and the two across it 1.80 each on average; I3's p orbital along the axis of Vzz holds 1.86 electrons, and the two across it 1.77 each on average. These counts move charge from anions to cations, so they compare only between sites with like neighbours, and to about 0.03 electron. In our tests an imbalance of under 0.2 electron followed the gradient poorly.", "Where the asymmetry is near 1, Vzz's sign and axis say little.", "The remaining notes are on the crystal's structure and ground state.", "At its size, the gap in r²SCAN+rVV10 is typically 20 to 40% too narrow, by our tests, and can be under half the real one."]}, "run_times": {"this_property": ["r²SCAN+rVV10 single point with electric field gradients (10 atoms, 120 k-points): 16 s on 16 vCPUs (Intel Xeon).", "r²SCAN+rVV10 single point (10 atoms, 120 k-points): 16 s on 16 vCPUs (Intel Xeon).", "Together these used 8.5 vCPU-minutes."]}}